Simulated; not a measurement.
{"formula": "BiTiSbO6", "space_group": "P312", "property": "electric field gradients and quadrupole couplings", "method": {"name": "r²SCAN", "program": "dft", "known_error": "In our tests on 74 crystals, 83 quadrupole couplings of various elements lay typically 10% from the measured ones, and within 25% four times in five, though small ones can be far off."}, "notes": ["The gradients are for atoms at rest. Vzz is the tensor's principal value of largest size. A coupling is the size of eQVzz/h, for the isotope's tabulated quadrupole moment Q (Stone, IAEA, INDC(NDS)-0833, 2021, and for Bi arXiv:2503.19488). The gradients are calculated with harder PAW data than usual, which can change the gradients at elements other than Bi by about a tenth.", "Spin–orbit coupling is left out, which can move the gradients at and beside Bi and Sb. In our tests it moved some heavy elements' by next to nothing, and Bi's in Bi₂Se₃ by over half.", "The remaining notes are on the crystal's structure and ground state.", "With spin–orbit coupling a gap in r²SCAN is usually too narrow, so it needn't be nearer the real one than the gap without."], "caution": "Some of these results are doubtful; see the notes after them.", "values": {"sites": {"Bi": {"Vzz_1e21_V_per_m2": -7.11, "asymmetry": 0.0, "Vzz_axis": "along c", "isotope": "209Bi", "quadrupole_coupling_size_MHz": 72.6, "highest_NQR_line_MHz": 12.1}, "Ti": {"Vzz_1e21_V_per_m2": 1.76, "asymmetry": 0.0, "isotope": "49Ti", "quadrupole_coupling_size_MHz": 10.5, "highest_NQR_line_MHz": 2.25}, "Sb": {"Vzz_1e21_V_per_m2": 3.21, "asymmetry": 0.0, "isotope": "121Sb", "quadrupole_coupling_size_MHz": 42.2, "highest_NQR_line_MHz": 12.7}, "O": {"Vzz_1e21_V_per_m2": 6.38, "asymmetry": 0.88, "isotope": "17O", "quadrupole_coupling_size_MHz": 3.95, "highest_NQR_line_MHz": 1.07}}}, "structure": {"cell": {"a": 5.231, "c": 4.961}, "sites": [["Bi", "1a", 0, 0, 0], ["Ti", "1d", "1/3", "2/3", 0.5], ["Sb", "1f", "2/3", "1/3", 0.5], ["O", "6l", 0.0022, 0.3715, 0.2825]], "relaxed_in": "r²SCAN", "starting_structure": "a calculated one, made by putting other elements into a structure from the Materials Project or the Crystallography Open Database and relaxing it with the learned potential PET-OMat"}, "ground_state": {"method": "r²SCAN", "program": "dft", "energy_above_hull_meV_per_atom": 27, "magnetic_order": "none"}, "notes_on_the_results": {"notes": ["By Löwdin's projections, Bi's p orbital along the axis of Vzz holds 0.49 electrons, and the two across it 0.46 each on average. These counts move charge from anions to cations, so they compare only between sites with like neighbours, and to about 0.03 electron. In our tests an imbalance of under 0.2 electron followed the gradient poorly.", "Where the asymmetry is near 1, Vzz's sign and axis say little.", "The remaining notes are on the crystal's structure and ground state.", "Without spin–orbit coupling, a wide gap in r²SCAN of an oxide of Bi is typically within about 10% of the measured edge of absorption."]}, "run_times": {"this_property": ["r²SCAN single point with electric field gradients (9 atoms, 392 k-points, 800 eV cutoff): 13 s on 4 vCPUs (AMD EPYC).", "r²SCAN single point (9 atoms, 392 k-points): 13 s on 4 vCPUs (AMD EPYC).", "Together these used 1.7 vCPU-minutes."]}}